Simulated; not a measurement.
{"material": "amorphous B₂Si₂O₇ on monolayer MoTe₂", "family": "amorphous insulators on monolayer channels", "design": {"channel": "MoTe2", "host": "Si", "guest": "B", "share": 0.5, "nitrogen": 0}, "what": "one cell of amorphous B₂Si₂O₇", "formula": "B22O77Si22", "method": "Quenched from the melt with the learned potential PET-MAD, which also gave the vibrations, and relaxed with its cell in r²SCAN (our DFT code). The gap with vibrations is from one snapshot, so its difference from the gap at rest is noisy. A gap is at Γ. It passes over one filled level for every 20 anions, and up to as many empty ones that are spread over fewer than ten atoms. The optical permittivity is from r²SCAN in VASP.", "check_against_measurements": {"summary": "This method failed its check, against 20 barriers for holes by photoemission on MoS₂ and WS₂ of one or more layers. A change of insulator was 1.31 eV off (root mean square), where 0.5 was allowed and predicting no change gives 1.28. The values were 1.0 eV off, and the worst, one each of TiO₂ and ZnO, 2.5 eV. Three changes of channel on silica were 0.95 eV off, against 0.57. Six conduction edges by internal photoemission were from 0.4 eV too low to 1.4 eV too high. These figures are from before hydrogen was tethered to the anions in the melt. The channel's gap, which the barrier for electrons subtracts, is unchecked, as are the density, the permittivity and the bonds.", "properties": {}}, "caveats": ["By our own rule, a cell is partly crystallised if its cations' strongest Bragg peak is over half a perfect crystal's. Glassy ones have 0.15 to 0.4 of it, and some lie between.", "The hybrid's gaps of these glasses can miss those of real films by about 2 eV either way. Silica's is 9.9 eV against a measured 8.9 (Afanas'ev and Stesmans, 2000)."], "quench_ps": 13.8, "partly_crystallised": false, "density_g_cm3": 1.866, "optical_permittivity_zz": 1.995, "gap_ev": {"r2scan": 6.44, "hse06": 7.516, "dielectric_dependent_pbe0": 10.82, "dielectric_dependent_pbe0_with_vibrations": 10.506}, "cations": {"B": {"anions_around": 2.955, "median_bond_angstrom": 1.366}, "Si": {"anions_around": 4.0, "median_bond_angstrom": 1.619}}, "largest_force_left_ev_angstrom": 0.026, "structure_from_learned_potential": {"lattice_angstrom": [[12.108, 0.0, 0.0], [0.0, 12.108, 0.0], [0.0, 0.0, 12.108]], "sites_fractional": [["O", 0.4923, 0.5865, 0.211], ["O", 0.8681, 0.5268, 0.355], ["O", 0.1932, 0.1995, 0.4441], ["O", 0.4548, 0.0645, 0.9547], ["B", 0.8548, 0.2681, 0.4073], ["O", 0.1367, 0.3999, 0.9853], ["B", 0.1999, 0.1688, 0.7961], ["O", 0.8236, 0.4016, 0.7989], ["B", 0.5805, 0.6807, 0.7996], ["O", 0.2209, 0.8212, 0.9875], ["O", 0.6469, 0.5942, 0.4887], ["O", 0.874, 0.9232, 0.0823], ["Si", 0.524, 0.306, 0.7509], ["O", 0.7991, 0.7742, 0.9375], ["B", 0.3578, 0.1914, 0.7066], ["O", 0.14, 0.0729, 0.7936], ["B", 0.3253, 0.7717, 0.7401], ["B", 0.6084, 0.7996, 0.0987], ["B", 0.0457, 0.8345, 0.6294], ["B", 0.1355, 0.0028, 0.7041], ["Si", 0.7066, 0.7087, 0.5198], ["O", 0.2064, 0.1019, 0.2411], ["Si", 0.9448, 0.2734, 0.6064], ["Si", 0.2707, 0.1615, 0.3408], ["O", 0.0599, 0.521, 0.3103], ["B", 0.4537, 0.9091, 0.1712], ["Si", 0.8744, 0.0391, 0.1524], ["O", 0.0437, 0.8627, 0.5203], ["B", 0.9751, 0.5445, 0.3853], ["O", 0.1126, 0.1947, 0.0663], ["O", 0.488, 0.0108, 0.1377], ["Si", 0.74, 0.1204, 0.9734], ["O", 0.869, 0.4475, 0.1523], ["O", 0.0793, 0.9039, 0.7129], ["O", 0.488, 0.374, 0.2007], ["O", 0.1214, 0.3362, 0.2374], ["Si", 0.768, 0.2829, 0.77], ["B", 0.5124, 0.5147, 0.6966], ["O", 0.3128, 0.7008, 0.255], ["O", 0.6881, 0.7449, 0.6476], ["O", 0.1689, 0.6125, 0.9402], ["O", 0.6549, 0.807, 0.4453], ["Si", 0.7788, 0.8943, 0.9925], ["Si", 0.9316, 0.4624, 0.7471], ["O", 0.7906, 0.027, 0.2564], ["O", 0.5743, 0.7963, 0.79], ["O", 0.498, 0.4353, 0.7752], ["O", 0.354, 0.8951, 0.2225], ["O", 0.2482, 0.2123, 0.6998], ["O", 0.5897, 0.9137, 0.6261], ["O", 0.8883, 0.5587, 0.6659], ["B", 0.3914, 0.977, 0.4474], ["Si", 0.2672, 0.6996, 0.9559], ["O", 0.846, 0.2212, 0.6807], ["O", 0.0625, 0.0332, 0.4262], ["O", 0.5101, 0.2332, 0.8642], ["O", 0.5231, 0.4724, 0.3966], ["O", 0.8932, 0.9388, 0.4258], ["O", 0.6607, 0.8897, 0.0572], ["O", 0.3439, 0.0649, 0.3984], ["Si", 0.8092, 0.0362, 0.388], ["Si", 0.3537, 0.3549, 0.1935], ["O", 0.3311, 0.8858, 0.7176], ["O", 0.6998, 0.0199, 0.4614], ["Si", 0.8052, 0.4434, 0.2688], ["O", 0.0094, 0.587, 0.4823], ["B", 0.8879, 0.5215, 0.0698], ["O", 0.8032, 0.5627, 0.0076], ["O", 0.5128, 0.8134, 0.1551], ["O", 0.5193, 0.623, 0.7251], ["O", 0.1814, 0.8233, 0.1783], ["O", 0.6232, 0.1173, 0.0381], ["O", 0.0116, 0.509, 0.8404], ["O", 0.6505, 0.6968, 0.08], ["O", 0.8118, 0.3185, 0.3164], ["O", 0.2208, 0.2281, 0.8892], ["B", 0.0924, 0.4272, 0.2699], ["Si", 0.7269, 0.6651, 0.9738], ["B", 0.5613, 0.5196, 0.4912], ["Si", 0.6118, 0.9254, 0.4919], ["O", 0.9005, 0.3289, 0.4912], ["O", 0.3086, 0.301, 0.0784], ["O", 0.3876, 0.1077, 0.7793], ["B", 0.3304, 0.8469, 0.6076], ["Si", 0.5476, 0.4768, 0.2642], ["O", 0.334, 0.2696, 0.2954], ["B", 0.1818, 0.8777, 0.0773], ["O", 0.7531, 0.216, 0.8834], ["O", 0.7642, 0.0009, 0.9122], ["B", 0.5247, 0.0629, 0.0438], ["O", 0.8548, 0.1571, 0.4192], ["O", 0.6796, 0.4788, 0.2484], ["O", 0.3362, 0.8989, 0.51], ["B", 0.453, 0.1346, 0.867], ["Si", 0.1175, 0.0877, 0.1444], ["O", 0.6451, 0.6285, 0.8748], ["B", 0.0008, 0.9447, 0.4566], ["O", 0.9962, 0.066, 0.1961], ["O", 0.35, 0.6478, 0.049], ["Si", 0.0803, 0.5158, 0.9537], ["O", 0.0311, 0.1772, 0.5866], ["O", 0.3204, 0.7328, 0.6302], ["O", 0.9944, 0.5506, 0.0499], ["O", 0.5013, 0.9622, 0.4302], ["Si", 0.9375, 0.6469, 0.579], ["O", 0.1493, 0.9833, 0.0656], ["O", 0.6501, 0.297, 0.7099], ["O", 0.181, 0.0322, 0.6045], ["B", 0.6167, 0.8231, 0.6884], ["O", 0.8324, 0.1356, 0.0692], ["Si", 0.3641, 0.6043, 0.1771], ["B", 0.284, 0.8048, 0.2219], ["O", 0.3263, 0.7154, 0.836], ["O", 0.0008, 0.3727, 0.6755], ["O", 0.305, 0.4834, 0.1988], ["Si", 0.1944, 0.2818, 0.0085], ["O", 0.4375, 0.2564, 0.6604], ["O", 0.0103, 0.7304, 0.6548], ["O", 0.5166, 0.4836, 0.5881], ["O", 0.8382, 0.7024, 0.5092], ["Si", 0.1226, 0.113, 0.5156]]}, "structure_after_r2scan": {"lattice_angstrom": [[12.806, -0.358, -0.431], [-0.358, 12.179, 0.287], [-0.431, 0.287, 11.943]], "sites_fractional": [["O", 0.4941, 0.5813, 0.1936], ["O", 0.8467, 0.5307, 0.3435], ["O", 0.1962, 0.1916, 0.4437], ["O", 0.49, 0.0638, 0.9888], ["B", 0.8375, 0.2756, 0.4136], ["O", 0.1134, 0.3902, 0.9757], ["B", 0.2025, 0.168, 0.7997], ["O", 0.8225, 0.4009, 0.7817], ["B", 0.5862, 0.6696, 0.789], ["O", 0.209, 0.8177, 0.9931], ["O", 0.6459, 0.5971, 0.4725], ["O", 0.8572, 0.9162, 0.1002], ["Si", 0.5505, 0.2866, 0.7519], ["O", 0.8, 0.778, 0.9364], ["B", 0.3678, 0.1868, 0.736], ["O", 0.1425, 0.0702, 0.7989], ["B", 0.2934, 0.7838, 0.7413], ["B", 0.6189, 0.7871, 0.0866], ["B", 0.0371, 0.8402, 0.6289], ["B", 0.1282, 0.0039, 0.7091], ["Si", 0.6999, 0.7142, 0.5064], ["O", 0.208, 0.0913, 0.2506], ["Si", 0.9517, 0.2887, 0.6055], ["Si", 0.2706, 0.1627, 0.3463], ["O", 0.0281, 0.5031, 0.3228], ["B", 0.4965, 0.8965, 0.1742], ["Si", 0.8881, 0.0333, 0.1592], ["O", 0.0268, 0.8832, 0.5214], ["B", 0.9496, 0.5439, 0.3811], ["O", 0.1138, 0.1837, 0.0681], ["O", 0.554, 0.9944, 0.1634], ["Si", 0.7683, 0.1181, 0.9732], ["O", 0.8475, 0.4389, 0.1505], ["O", 0.0794, 0.8999, 0.7182], ["O", 0.4716, 0.3702, 0.1935], ["O", 0.0966, 0.3387, 0.2386], ["Si", 0.7799, 0.2758, 0.7583], ["B", 0.5349, 0.4992, 0.6896], ["O", 0.3456, 0.7011, 0.2558], ["O", 0.6856, 0.7407, 0.6361], ["O", 0.1538, 0.607, 0.9633], ["O", 0.6409, 0.81, 0.4315], ["Si", 0.7778, 0.8924, 0.9909], ["Si", 0.9241, 0.4725, 0.7397], ["O", 0.8135, 0.0427, 0.2614], ["O", 0.5796, 0.7836, 0.7733], ["O", 0.5391, 0.4165, 0.7704], ["O", 0.3976, 0.892, 0.2102], ["O", 0.265, 0.2016, 0.7114], ["O", 0.6033, 0.9117, 0.6136], ["O", 0.8766, 0.5643, 0.6522], ["B", 0.3908, 0.9893, 0.4502], ["Si", 0.2477, 0.6999, 0.9605], ["O", 0.86, 0.2251, 0.6769], ["O", 0.0239, 0.0633, 0.4368], ["O", 0.5505, 0.2186, 0.8732], ["O", 0.5297, 0.4637, 0.3856], ["O", 0.8669, 0.9564, 0.4595], ["O", 0.6579, 0.8781, 0.0292], ["O", 0.3627, 0.0865, 0.4008], ["Si", 0.7953, 0.0476, 0.3925], ["Si", 0.3431, 0.3609, 0.1903], ["O", 0.3391, 0.891, 0.7245], ["O", 0.6771, 0.0223, 0.4267], ["Si", 0.784, 0.4418, 0.2611], ["O", 0.984, 0.6023, 0.4708], ["B", 0.8816, 0.5113, 0.0688], ["O", 0.8121, 0.5701, 0.0028], ["O", 0.536, 0.7983, 0.1494], ["O", 0.525, 0.6057, 0.7169], ["O", 0.2223, 0.8305, 0.1902], ["O", 0.6675, 0.1085, 0.0481], ["O", 0.9961, 0.523, 0.8409], ["O", 0.6634, 0.6886, 0.0765], ["O", 0.7851, 0.3203, 0.3218], ["O", 0.2039, 0.2376, 0.8841], ["B", 0.0611, 0.4186, 0.277], ["Si", 0.7327, 0.6643, 0.9711], ["B", 0.5699, 0.514, 0.4796], ["Si", 0.6017, 0.9244, 0.4757], ["O", 0.9004, 0.3393, 0.4855], ["O", 0.2891, 0.313, 0.0746], ["O", 0.3897, 0.1194, 0.83], ["B", 0.3114, 0.867, 0.6117], ["Si", 0.5423, 0.4707, 0.2507], ["O", 0.317, 0.2784, 0.2954], ["B", 0.1935, 0.8757, 0.0855], ["O", 0.7763, 0.2149, 0.8798], ["O", 0.7778, 0.0025, 0.91], ["B", 0.5733, 0.0545, 0.0663], ["O", 0.8297, 0.1667, 0.4392], ["O", 0.665, 0.4705, 0.2293], ["O", 0.3254, 0.926, 0.5167], ["B", 0.4789, 0.134, 0.8977], ["Si", 0.1215, 0.074, 0.1481], ["O", 0.6522, 0.6239, 0.8694], ["B", 0.9733, 0.9674, 0.4718], ["O", 0.01, 0.04, 0.1994], ["O", 0.3425, 0.6554, 0.0453], ["Si", 0.0648, 0.509, 0.9586], ["O", 0.0469, 0.2139, 0.5866], ["O", 0.2619, 0.7618, 0.6286], ["O", 0.9863, 0.5218, 0.0568], ["O", 0.4849, 0.9495, 0.4308], ["Si", 0.9216, 0.6578, 0.5655], ["O", 0.1501, 0.9743, 0.0719], ["O", 0.6617, 0.271, 0.6991], ["O", 0.1592, 0.0414, 0.6067], ["B", 0.6223, 0.8162, 0.6747], ["O", 0.8667, 0.1313, 0.0651], ["Si", 0.3715, 0.6062, 0.1728], ["B", 0.3234, 0.8062, 0.2203], ["O", 0.2859, 0.7184, 0.8339], ["O", 0.9959, 0.3933, 0.6756], ["O", 0.3079, 0.4881, 0.1989], ["Si", 0.1788, 0.2816, 0.0039], ["O", 0.4473, 0.2384, 0.6785], ["O", 0.9992, 0.7347, 0.6462], ["O", 0.5361, 0.4729, 0.5798], ["O", 0.8246, 0.7162, 0.4972], ["Si", 0.1098, 0.1307, 0.5176]]}, "run_times": ["r²SCAN and HSE06 on the channel in our DFT code, 2 runs (3 to 12 atoms): 17 to 235 s each on 16 vCPUs (AMD EPYC, Intel Xeon).", "melt, quench and vibrations of the glass with PET-MAD, 6 runs (121 atoms): 1,122 to 1,188 s each on 4 vCPUs (Intel Xeon).", "r²SCAN relaxation of the glass in our DFT code, 6 runs (121 atoms): 136 to 361 s each on 16 vCPUs (AMD EPYC, Intel Xeon).", "levels of the glass in our DFT code, once with HSE06 and twice with dielectric-dependent PBE0, 6 runs (121 atoms): 180 to 384 s each on 16 vCPUs (AMD EPYC, Intel Xeon).", "melt and quench of the film with PET-MAD, 16 runs (177 atoms): 1,316 to 3,251 s each on 4 vCPUs (AMD EPYC, Intel Xeon).", "relaxation of the sheet on the film with PET-MAD and D3, 16 runs (213 atoms): 492 to 1,033 s each on 4 vCPUs (AMD EPYC, Intel Xeon).", "r²SCAN+rVV10 relaxation of the stack in our DFT code, 16 runs (213 atoms): 92 to 293 s each on 16 vCPUs (AMD EPYC, Intel Xeon)."]}